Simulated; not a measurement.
{"formula": "PbTiO3", "space_group": "P2_1/m", "property": "surface energy and band edges", "of": {"face": "(1 0 0)", "termination": "Pb, with O at 0.55 Å beneath it as cut"}, "method": {"name": "r²SCAN on a slab, with HSE06 for the band edges that are marked so", "program": "dft", "known_error": "In our tests on ten faces, ionisation energies were on average 0.4 eV off in HSE06 and 0.8 in r²SCAN, and up to 1.1 and 1.7 too low (MgO), and seven faces' affinities 0.3 and 0.4 eV off on average, and up to 0.9 and 1.2; the surface energy is untested."}, "notes": ["The cut breaks 15.6 Pb–O (2.60 Å) bonds per nm², for the two new faces together.", "The slab is bare and stoichiometric. A learned potential (PET-OMat) chose its cut and starting positions, from which r²SCAN relaxed it, with its middle held. A reconstruction may have been missed.", "The remaining notes are on the crystal's structure and ground state.", "In a wide-gap oxide of Ti, V, Nb, Ta, Mo or W, the gap in r²SCAN is typically 0 to 15% below the measured edge of absorption, by our tests.", "With spin–orbit coupling a gap in r²SCAN is usually too narrow, so it needn't be nearer the real one than the gap without."], "caution": "The crystal's structure or ground state is in some doubt; see the notes after the results.", "values": {"surface_energy_J_per_m2": 0.37, "ionisation_energy_eV": 5.29, "electron_affinity_eV": 1.91, "ionisation_energy_hse06_eV": 5.66, "electron_affinity_hse06_eV": 1.59, "gap_at_face_eV": 3.39, "tensile_surface_stress_averaged_over_directions_N_per_m": 0.2, "outer_atoms_move_out_from_slab_middle_A": {"Pb": -0.18}}, "measured": ["Measured on PbTiO3 (P4mm): ionisation energy 6.9 eV (valence band maximum relative to vacuum)."], "structure": {"cell": {"a": 6.2, "b": 3.839, "c": 6.677, "beta": 106.03}, "sites": [["Pb", "2e", 0.0757, 0.25, 0.2832], ["Ti", "2e", 0.4552, 0.25, 0.8094], ["O", "2e", 0.1678, 0.25, 0.6315], ["O", "2e", 0.5461, 0.25, 0.1196], ["O", "2e", 0.6721, 0.25, 0.687]], "relaxed_in": "r²SCAN", "starting_structure": "a calculated one from the Alexandria database", "slab": {"atoms": 40, "thickness_A": 23.8, "surface_cell": {"a": 3.84, "b": 6.68, "gamma": 90.0}}}, "ground_state": {"method": "r²SCAN", "program": "dft", "energy_above_hull_meV_per_atom": 19, "magnetic_order": "none"}, "notes_on_the_results": {"notes": ["The values leave out spin–orbit coupling, which takes the crystal's gap from 3.39 to 3.19 eV, and can move both band edges.", "The remaining notes are on the crystal's structure and ground state.", "The crystal lies 19 meV per atom above another structure of this formula, a measured one (COD 2107521) in space group P4mm."]}, "run_times": {"this_property": ["The learned potential PET-OMat, first guess at the structure, which DFT may not use (10 atoms): 8 s on 4 vCPUs (Intel Xeon).", "The learned potential PET-OMat, screening and relaxations of candidate slabs, 3 runs (at most 128 atoms): from 57 s (1 face) to 5.8 min (14 faces) on 16 vCPUs (AMD EPYC), summing to 8.5 min.", "r²SCAN relaxation in a fixed cell, 6 runs (cell with vacuum): from 7 s (20 atoms, 15 k-points, 8 steps) to 33 s (60 atoms, 9 k-points, 8 steps) on 16 vCPUs (AMD EPYC), summing to 91 s.", "r²SCAN single point, 8 runs: from 9 s (10 atoms, 90 k-points) to 48 s (30 atoms, 18 k-points, cell with vacuum) on 4 vCPUs (Intel Xeon), summing to 3.3 min.", "r²SCAN single point, 4 runs (cell with vacuum): from 9 s (40 atoms, 12 k-points) to 38 s (60 atoms, 12 k-points) on 16 vCPUs, summing to 80 s.", "r²SCAN single point with band energies, 3 runs (cell with vacuum): from 11 s (30 atoms, 24 k-points, bands at 26 k-points) to 46 s (60 atoms, 12 k-points, bands at 20 k-points) on 16 vCPUs, summing to 72 s.", "r²SCAN single point with band energies, 2 runs (10 atoms, bands at 1 k-point): 6 s (45 k-points) and 7 s (50 k-points) on 4 vCPUs (Intel Xeon).", "HSE06 single point with band energies (10 atoms, 45 k-points, bands at 6 k-points): 9 s on 16 vCPUs (AMD EPYC).", "HSE06 single point, 3 runs (cell with vacuum): from 20 s (30 atoms, 8 k-points) to 46 s (40 atoms, 4 k-points) on 16 vCPUs, summing to 99 s.", "Together these used 4.1 vCPU-hours.", "These runs were for 3 cuts of its faces together."]}}